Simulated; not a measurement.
{"formula": "RbLiSeCl6", "space_group": "P312", "property": "orbital make-up of the electronic states", "method": {"name": "r²SCAN+rVV10, with Löwdin's projections of the states", "program": "our DFT code", "known_error": "In our tests on 61 crystals, our DFT code and VASP agreed within 0.05 eV on a centre and 1 point on a share nine times in ten, but another choice of orbitals often changes a share by 10 to 60% of itself, and typically moves a centre by 0.1 eV, or by 0.3 for an early metal's d and 0.7 for a metal's p."}, "notes": ["Our DFT code projects the states on free atoms' orbitals, made orthogonal by Löwdin's method, and our own script averages over energy, so counts and shares are approximate.", "A shell's centre is the mean energy of the middle 80% of its filled states, over all its element's atoms, and its marks are the means around their 10% and 90% points. Its count includes its share of the bonds, so a formally empty shell has one too.", "Energies are from the valence-band top, and states are counted down to −17 eV. A shell may have gaps between its marks, so its centre is a mean and needn't be a level. Weight in a distant band can pull a mark far out, and the centre too.", "The shares of the highest filled and the lowest empty state are means over any states that are degenerate with them. Those within 0.3 eV can differ, since a flatter band nearby can outweigh that state.", "The rest of the states lies in shells that aren't named, such as most elements' outer s, or in no orbital, as between the atoms. Most metals' empty p shells aren't projected on, so their neighbours' counts and shares take in part of that weight.", "These states are calculated without spin–orbit coupling, which would split Rb 4p and Se 4p.", "The remaining notes are on the crystal's structure and ground state.", "The gap of a halide in r²SCAN+rVV10 is typically 25 to 35% too narrow, by our tests."], "structure": {"cell": {"a": 6.397, "c": 7.25}, "sites": [["Rb", "1a", 0, 0, 0], ["Li", "1d", "1/3", "2/3", 0.5], ["Se", "1f", "2/3", "1/3", 0.5], ["Cl", "6l", 0.3725, 0.0129, 0.6929]], "relaxed_in": "r²SCAN+rVV10", "starting_structure": "a calculated one from the Alexandria database"}, "values": {"filled_shells": {"Rb 4p": {"electrons_per_atom": 6.0, "centre_eV": -8.62, "lower_mark_eV": -8.7, "upper_mark_eV": -8.6}, "Se 4p": {"electrons_per_atom": 2.9, "centre_eV": null, "lower_mark_eV": null, "upper_mark_eV": -4.6}, "Cl 3p": {"electrons_per_atom": 5.4, "centre_eV": -1.31, "lower_mark_eV": -3.7, "upper_mark_eV": -0.3}}, "shares_within_0.3_eV_of_the_valence_band_top_percent": {"Cl 3p": 87, "the rest": 13}, "shares_within_0.3_eV_of_the_conduction_band_bottom_percent": {"Se 4p": 47, "Cl 3p": 45, "the rest": 9}, "shares_of_the_highest_filled_state_percent": {"Cl 3p": 87, "the rest": 13}, "shares_of_the_lowest_empty_state_percent": {"Se 4p": 47, "Cl 3p": 43, "the rest": 10}}, "ground_state": {"method": "r²SCAN+rVV10", "program": "our DFT code", "energy_above_hull_meV_per_atom": 68, "magnetic_order": "none"}, "notes_on_the_results": {"notes": ["Part of Se 4p lies far down, among the s bands, which pull its lower mark down to −13.8 eV, and can pull its centre too, which comes out at −5.50 eV, so neither is given as a value.", "The highest energy at which Rb 4p holds most of the states is −8.54 eV, and the next band begins 3.75 eV above that."]}, "run_times": {"this_property": ["Our DFT code, r²SCAN+rVV10 single point with density of states (9 atoms, 100 k-points, 800-point k-mesh for the density of states): 20 s on 16 vCPUs (Intel Xeon)."]}}